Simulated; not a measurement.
{"subject": "Diffusion of one Bi adatom at an A step (with a square microfacet) of Zr(0001)", "series": ["Adatoms at an A step (with a square microfacet) of Zr(0001), in which the adatom changes", "Bi adatoms at an A step (with a square microfacet) of metals' close-packed faces, in which the substrate's metal changes"], "substrate": "The cell has Zr₁₀₈ and one adatom, in 9.55 × 22.64 Å at 90°, and is 26.0 Å high. It was cut from the hcp crystal (a = 3.185 Å in PBEsol, and r²SCAN+rVV10's c/a of 1.589), with close-packed rows along x, and its lowest 54 atoms are held. The slab is the vicinal (1 0 -1 8) face, whose straight steps have no kinks and lie only four or five rows apart. The clean slab was relaxed in each semilocal method, also from one random shake, which found nothing lower by over 0.02 eV. No other reconstruction was tried, whatever the real face does.", "method": {"PBEsol": "Plane-wave PAW in the DFT code, with a cutoff of 420 eV (the middle of a smooth one), 3 × 2 k-points shifted off Γ, Gaussian smearing of 0.15 eV extrapolated to zero, and a dipole correction. Sites and saddles were run without spin, unless a test of each found a lower magnetic state. Each site and saddle is converged to 0.03 eV/Å on DFT's own forces, and each saddle's DFT curvature along its path is negative or nearly zero, unless a doubt says otherwise. Forces had an SCF tolerance of 1e-6 eV an atom, which is looser than the default. Each energy had the default, and the program's search for lower electronic states. In a magnetic slab that search keeps the order of the slab's moments.", "r²SCAN+rVV10": "Converged in the same way at its own lattice constant (+1.5%), with a cutoff of 450 eV. PBEsol's points didn't give its barriers, so it had a search of its own, from those paths.", "RPBE": "Converged in the same way at its own lattice constant (+2.4%), with a cutoff of 420 eV. Its points began at PBEsol's, and it had no search of its own for other sites or paths.", "search": "The learned potential PET-MAD-S v1.6.0 and then PET-OMAD-S v1.0.0, corrected to this case's 53 PBEsol points, proposed the structures. From 21 unlike places it found 7 sites and traced 10 paths between sites, and 4 exchanges with one surface atom, of which DFT followed the lowest if it came within about 0.6 eV of the hops. Every energy here is DFT's, but which sites a saddle joins, and the stability of each point in other directions, rest on that corrected potential.", "left_out": "The energies have no zero-point or thermal part, and no spin–orbit coupling. The cell is neutral, and the surface has no defects but those named."}, "known_errors": ["Against 5 measured barriers along steps, r²SCAN+rVV10's median error is 35% (0.27 eV), and against 10 measured Ehrlich–Schwoebel barriers it is 0.15 eV (120% of their mean size), with 0.68 eV the worst. PBEsol's are 39% and 136%, and RPBE's 30% and 98%. Always guessing the median measured value would err by 18% and 0.05 eV (44%), so both miss our marks. It was noticed afterwards that one measured descent probably counts from a trap at the step's brink. Counted so, r²SCAN+rVV10's median error falls to 0.10 eV (85%), which still misses. Real steps have kinks, at which descent can be easier. On flat faces, mostly of metals, r²SCAN+rVV10's barriers have a median error of 26% against 87 measurements, which misses our mark of 20%.", "Against 26 measured adsorption energies of metal atoms, nearly all on metals, r²SCAN+rVV10's median error is 26% (0.53 eV; always guessing the measured median gives 15%), and it binds too strongly in 21. That misses our mark of 10%.", "A harder search from other starts, begun on another potential, was made for 7 random cases of this sort (1 slower one had not ended, and may do worse). It changed none of 27 barriers by over 0.03 eV, and 1 more had a value in only one of the searches. Rearranged structures are only met by chance, and it met one over 0.1 eV below the usual search's lowest in none of those cases.", "In 4 random cases at steps, one more layer with a finer k-mesh and more vacuum changed barriers by a mean of 0.02 eV (4% of their mean size) and at most 0.05 eV, and adsorption energies by a mean of 0.01 eV (1% or less of their mean size) and at most 0.01 eV. It changed one case's Ehrlich–Schwoebel barriers by more, from +0.09 to -0.06 eV by a hop, and from -0.07 to -0.16 by exchange. Wider terraces weren't tried. "], "meanings": "An adsorption energy is from the clean slab and the free atom, and is negative where the atom binds. The terrace's hop runs along the step, between the first and second rows behind the edge's own. A barrier for descending counts from the lowest site at the brink, or from the terrace's if the brink has none. An Ehrlich–Schwoebel barrier is the descent's saddle less that of the terrace's hop. In an exchange the adatom takes the place of an atom of the edge, and pushes it out to the step's foot. Exchange on the terrace and along the foot isn't covered, though on some (100) faces it is the terrace's easier move.", "doubts": ["Some of these results are doubtful; see the notes after them."], "energies_eV": {"barrier for hopping on the terrace": {"PBEsol": 0.074, "r²SCAN+rVV10": 0.046, "RPBE": 0.015}, "barrier for hopping along the step's foot": {"PBEsol": 0.223, "r²SCAN+rVV10": 0.188, "RPBE": 0.214}, "barrier for descending by a hop": {"PBEsol": 1.009, "r²SCAN+rVV10": 0.945, "RPBE": 0.794}, "Ehrlich–Schwoebel barrier, by a hop": {"PBEsol": 0.927, "r²SCAN+rVV10": 0.909, "RPBE": 0.813}, "barrier for descending by exchange": {"PBEsol": 0.093, "r²SCAN+rVV10": 0.168, "RPBE": 0.233}, "Ehrlich–Schwoebel barrier, by exchange": {"PBEsol": 0.011, "r²SCAN+rVV10": 0.131, "RPBE": 0.252}, "energy at the step's foot, from the terrace": {"PBEsol": -0.622, "r²SCAN+rVV10": -0.643, "RPBE": -0.531}, "adsorption energy at the step's foot": {"PBEsol": -5.018, "r²SCAN+rVV10": -4.794, "RPBE": -4.12}}, "agreement_between_methods": ["The barrier for hopping along the step's foot spans 0.035 eV among these 3 methods, or 17% of their mean size.", "The adsorption energy at the step's foot spans 0.898 eV among these 3 methods, or 19% of their mean size.", "Of descent by a hop and descent by exchange, descent by exchange is lower in PBEsol, r²SCAN+rVV10 and RPBE.", "They agree on the sign of each energy that more than one of them gives."], "rates_per_second": {"about": "At 25, 100, 250 and 400 °C, for crossing one copy of that saddle from the site that its barrier counts from, by transition-state theory with no tunnelling or recrossing. Every method takes PBEsol's prefactors, which treat the adatom alone, on a held slab, as a quantum harmonic oscillator. The prefactors haven't been checked against measurements, and an error of 0.1 eV in a barrier changes a rate 49-fold at 25 °C and 5.6-fold at 400 °C.", "hopping on the terrace": {"prefactor": "1.2e12, 1.1e12, 1.1e12, 1.1e12 (from vibrations of 1.0, 1.8 and 2.9 THz at the site, and 1.5 and 3.0 THz across the saddle)", "note": "The barrier is under 3 kT from 25 °C in PBEsol, r²SCAN+rVV10 and RPBE. The motion is then no longer by separate hops, and the rate is only a scale.", "PBEsol": "6.5e10, 1.2e11, 2.2e11, 3.2e11", "r²SCAN+rVV10": "1.9e11, 2.7e11, 4.1e11, 5.2e11", "RPBE": "6.4e11, 7.2e11, 8.2e11, 8.9e11", "fastest_over_slowest": "9.9, 6.3, 3.7, 2.8"}, "hopping along the step's foot": {"prefactor": "1.2e12, 1.2e12, 1.2e12, 1.2e12 (from vibrations of 1.3, 2.0 and 2.7 THz at the site, and 2.1 and 2.8 THz across the saddle)", "PBEsol": "2.0e8, 1.2e9, 8.4e9, 2.5e10", "r²SCAN+rVV10": "7.9e8, 3.4e9, 1.8e10, 4.6e10", "RPBE": "2.9e8, 1.5e9, 1.0e10, 3.0e10", "fastest_over_slowest": "3.9, 3, 2.2, 1.8"}, "descending by a hop": {"prefactor": "1.4e12, 1.4e12, 1.4e12, 1.4e12 (from vibrations of 1.5, 2.1 and 2.7 THz at the site, and 2.0 and 3.0 THz across the saddle)", "PBEsol": "1.2e-5, 3.3e-2, 2.7e2, 3.9e4", "r²SCAN+rVV10": "1.5e-4, 2.4e-1, 1.1e3, 1.2e5", "RPBE": "5.4e-2, 2.7e1, 3.2e4, 1.6e6", "fastest_over_slowest": "4.3e3, 8.0e2, 1.2e2, 41"}, "descending by exchange": {"prefactor": "1.2e12, 1.1e12, 1.1e12, 1.1e12 (assumed to be that for hopping on the terrace, so these rates may be tenfold off or more)", "note": "The barrier is under 3 kT from 100 °C in PBEsol, and from 400 °C in r²SCAN+rVV10. The motion is then no longer by separate hops, and the rate is only a scale.", "PBEsol": "3.1e10, 6.4e10, 1.5e11, 2.3e11", "r²SCAN+rVV10": "1.7e9, 6.2e9, 2.8e10, 6.3e10", "RPBE": "1.3e8, 8.2e8, 6.5e9, 2.1e10", "fastest_over_slowest": "2.3e2, 78, 22, 11"}}, "sites_and_saddles_in_PBEsol": {"terrace site": {"nearest_neighbours_A": "1 Zr at 2.93, 1 Zr at 2.94, 1 Zr at 3.26, 1 Zr at 3.34", "distance_beyond_the_edge's_row_A": -5.27, "height_over_the_edge's_row_A": 2.23, "most_displaced_atom_of_the_slab": "Zr, by 0.27 Å", "adatom's_Hirshfeld_moment_muB": 0.0, "change_in_the_work_function_eV": 0.05, "atoms_around_the_adatom_A": "Bi 0.00 0.00 0.00; Zr -1.80 0.32 -2.30; Zr 1.81 0.32 -2.29; Zr 0.01 2.93 -1.43; Zr 0.01 -2.24 -2.48; Zr -3.19 3.08 -1.45; Zr 3.20 3.08 -1.46; Zr 0.01 0.03 -4.70"}, "saddle on the terrace": {"energy_over_the_terrace_site_eV": 0.074, "nearest_neighbours_A": "1 Zr at 2.91, 1 Zr at 3.01, 1 Zr at 3.11", "distance_beyond_the_edge's_row_A": -3.91, "height_over_the_edge's_row_A": 2.4, "most_displaced_atom_of_the_slab": "Zr, by 0.15 Å", "adatom's_Hirshfeld_moment_muB": 0.0, "change_in_the_work_function_eV": 0.07, "adatom's_rough_share_of_the_motion_along_the_path": 0.68, "atoms_around_the_adatom_A": "Bi 0.00 0.00 0.00; Zr 0.29 -0.98 -2.73; Zr -1.36 1.86 -1.94; Zr 1.75 1.76 -1.86; Zr -2.88 -0.97 -2.51; Zr 3.45 -1.01 -2.54"}, "site at the brink": {"energy_over_the_terrace_site_eV": -0.007, "nearest_neighbours_A": "1 Zr at 2.95, 1 Zr at 2.98, 1 Zr at 3.12, 1 Zr at 3.17", "distance_beyond_the_edge's_row_A": -0.84, "height_over_the_edge's_row_A": 1.95, "most_displaced_atom_of_the_slab": "Zr, by 1.01 Å, with its neighbours 1 Zr at 2.83, 1 Zr at 2.94, 1 Bi at 2.95, 1 Zr at 2.98, 1 Zr at 3.15, 1 Zr at 3.38 Å", "adatom's_Hirshfeld_moment_muB": 0.0, "change_in_the_work_function_eV": 0.11, "atoms_around_the_adatom_A": "Bi 0.00 0.00 0.00; Zr -1.02 2.11 -1.79; Zr 1.21 -1.29 -2.39; Zr -1.97 -1.12 -2.15; Zr 2.46 1.22 -1.58; Zr 0.86 1.12 -4.11; Zr -3.87 1.24 -1.64"}, "saddle of the descent by a hop": {"energy_over_the_terrace_site_eV": 1.002, "nearest_neighbours_A": "2 Zr at 2.86", "distance_beyond_the_edge's_row_A": 1.28, "height_over_the_edge's_row_A": 1.77, "most_displaced_atom_of_the_slab": "Zr, by 0.17 Å", "adatom's_Hirshfeld_moment_muB": 0.0, "change_in_the_work_function_eV": 0.26, "adatom's_rough_share_of_the_motion_along_the_path": 0.89, "atoms_around_the_adatom_A": "Bi 0.00 0.00 0.00; Zr -1.71 -0.86 -2.13; Zr 1.72 -0.85 -2.13; Zr 0.01 -3.34 -2.42; Zr -1.58 1.67 -3.84; Zr 1.59 1.67 -3.85"}, "saddle of the descent by exchange": {"energy_over_the_terrace_site_eV": 0.086, "nearest_neighbours_A": "1 Zr at 2.92, 1 Zr at 2.99, 1 Zr at 3.06, 1 Zr at 3.15, 1 Zr at 3.47", "distance_beyond_the_edge's_row_A": -0.47, "height_over_the_edge's_row_A": 1.26, "most_displaced_atom_of_the_slab": "Zr, by 1.88 Å, with its neighbours 1 Zr at 2.54 Å", "adatom's_Hirshfeld_moment_muB": 0.0, "change_in_the_work_function_eV": 0.01, "adatom's_rough_share_of_the_motion_along_the_path": 0.32, "atoms_around_the_adatom_A": "Bi 0.00 0.00 0.00; Zr -0.68 2.58 -1.19; Zr 1.42 -2.04 -1.66; Zr -1.77 -1.80 -1.72; Zr 2.93 0.58 -1.02; Zr 1.12 0.54 -3.24; Zr -3.39 0.70 -0.99; Zr -1.86 0.63 -3.50"}, "site at the step's foot": {"energy_over_the_terrace_site_eV": -0.622, "nearest_neighbours_A": "1 Zr at 3.05, 2 Zr at 3.10, 1 Zr at 3.21, 1 Zr at 3.22", "distance_beyond_the_edge's_row_A": 2.99, "height_over_the_edge's_row_A": 0.12, "most_displaced_atom_of_the_slab": "Zr, by 0.19 Å", "adatom's_Hirshfeld_moment_muB": 0.0, "change_in_the_work_function_eV": 0.07, "atoms_around_the_adatom_A": "Bi 0.00 0.00 0.00; Zr 0.00 2.32 -1.98; Zr 1.57 -0.41 -2.63; Zr -1.57 -0.41 -2.63; Zr 1.55 -2.70 -0.78; Zr -1.56 -2.70 -0.79"}, "saddle along the step's foot": {"energy_over_the_terrace_site_eV": -0.399, "nearest_neighbours_A": "1 Zr at 2.95, 1 Zr at 3.07, 2 Zr at 3.18", "distance_beyond_the_edge's_row_A": 3.34, "height_over_the_edge's_row_A": -0.07, "most_displaced_atom_of_the_slab": "Zr, by 0.31 Å", "adatom's_Hirshfeld_moment_muB": 0.0, "change_in_the_work_function_eV": 0.07, "adatom's_rough_share_of_the_motion_along_the_path": 0.84, "atoms_around_the_adatom_A": "Bi 0.00 0.00 0.00; Zr 0.00 -0.90 -2.81; Zr 0.00 -2.99 -0.72; Zr -1.59 1.99 -1.91; Zr 1.60 1.99 -1.90; Zr -3.13 -0.77 -2.41; Zr 3.13 -0.77 -2.41"}}, "clean_surface": {"work_function_eV": {"PBEsol": 3.89, "r²SCAN+rVV10": 3.81, "RPBE": 3.64}, "largest_Hirshfeld_moment_of_an_atom_muB": {"PBEsol": 0.0, "r²SCAN+rVV10": 1.02, "RPBE": 0.37}}, "free_atom": {"moment_muB": {"PBEsol": 3.0, "r²SCAN+rVV10": 3.0, "RPBE": 3.0}}, "notes_on_the_results": {"doubts": ["For the terrace site, saddle on the terrace, saddle of the descent by a hop and site at the step's foot, the program warned in RPBE that it couldn't confirm the electronic state as the lowest.", "The clean slab is magnetic in r²SCAN+rVV10 (up to 1.02 μB on an atom) and RPBE (up to 0.37 μB on an atom), but not in PBEsol. That magnetism may be an error of the functional, which its values then carry."]}, "run_times": ["r²SCAN+rVV10 relaxation of a bulk metal in the DFT code (2 atoms): 15 s on 8 vCPUs (AMD EPYC).", "r²SCAN+rVV10 relaxation of a clean slab (108 atoms): 445 s on one H100.", "PBEsol relaxation of a bulk metal in the DFT code (2 atoms): 10 s on 8 vCPUs (AMD EPYC).", "PBEsol relaxation of a clean slab, 2 runs (108 atoms): 20 to 35 s each on one H100.", "search for sites and paths on the learned potential PET-MAD-S v1.6.0 (109 atoms): 1,211 s on 8 vCPUs (Intel Xeon).", "PBEsol single points that steer the search in the DFT code, 8 runs (109 atoms): 14 to 36 s each on one H100.", "search for sites and paths on the learned potential PET-OMAD-S v1.0.0, corrected to the DFT points so far, 8 runs (109 atoms): 143 to 610 s each on 8 vCPUs (AMD EPYC, Intel Xeon).", "PBEsol points that settle a minimum, and its search for lower states, in the DFT code, 4 runs (109 atoms): 40 to 51 s each on one H100.", "PBEsol points that settle a saddle, and its search for lower states, in the DFT code, 5 runs (109 atoms): 48 to 71 s each on one H100.", "PBEsol single point of a clean slab, with the search for lower states, in the DFT code (108 atoms): 33 s on one H100.", "PBEsol states of a free atom in the DFT code (1 atoms): 13 s on 8 vCPUs (AMD EPYC).", "PBEsol single points for the adatom's vibrations in the DFT code, 6 runs (109 atoms): 24 to 36 s each on one H100.", "r²SCAN+rVV10 single point of a clean slab, with the search for lower states, in the DFT code (108 atoms): 83 s on one H100.", "r²SCAN+rVV10 states of a free atom in the DFT code (1 atoms): 44 s on 8 vCPUs (AMD EPYC).", "r²SCAN+rVV10 points that settle a minimum, and its search for lower states, in the DFT code, 5 runs (109 atoms): 101 to 204 s each on one H100.", "r²SCAN+rVV10 points that settle a saddle, and its search for lower states, in the DFT code, 6 runs (109 atoms): 108 to 208 s each on one H100.", "r²SCAN+rVV10 single points that steer the search in the DFT code, 3 runs (109 atoms): 27 to 59 s each on one H100.", "RPBE relaxation of a bulk metal in the DFT code (2 atoms): 9 s on 8 vCPUs (AMD EPYC).", "RPBE relaxation of a clean slab, 2 runs (108 atoms): 68 to 99 s each on one H100.", "RPBE single point of a clean slab, with the search for lower states, in the DFT code (108 atoms): 57 s on one H100.", "RPBE states of a free atom in the DFT code (1 atoms): 14 s on 8 vCPUs (AMD EPYC).", "RPBE points that settle a minimum, and its search for lower states, in the DFT code, 3 runs (109 atoms): 129 to 135 s each on one H100.", "RPBE points that settle a saddle, and its search for lower states, in the DFT code, 5 runs (109 atoms): 106 to 181 s each on one H100."]}